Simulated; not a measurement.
{"formula": "Y2BiNpO8", "space_group": "Cmmm", "property": "effective masses", "method": {"name": "r²SCAN without spin–orbit coupling or phonons, as the bare bands' conductivity masses, averaged over each edge's carriers at 300 K", "program": "The DFT code and BoltzTraP2 26.3.1", "known_error": "We have no test on magnets or on f bands, whose masses depend strongly on the functional."}, "notes": ["A carrier's mass is the harmonic mean over directions.", "The distance to the next band is the least at one k-point, among the states within 0.1 eV of the edge.", "The masses are averaged over magnetic domains.", "The moments are held in their order, which a real crystal may have lost at 300 K. Another order, even of nearly the same energy, can halve or double a heavy mass.", "In reality an actinide's 5f bands are much changed by spin–orbit coupling and by correlation, which are left out, so the figures for any edge that is made of them are only a rough guide.", "The remaining notes are on the crystal's structure and ground state.", "A partly filled 5f shell has several states in r²SCAN, and a calculation can end in one that is up to 0.1 eV per atom above the lowest, with another gap and another ranking of the magnetic orders.", "The ground state's moments on neptunium are the spins alone, without the orbital moments that spin–orbit coupling brings. The real moments on neptunium, and their order, may be quite different, or they may vanish.", "r²SCAN puts the filled 5f levels of neptunium too high and the empty ones too low, so the real gap may be much wider than r²SCAN's, as it was by 1.5 to 2 eV in our tests of three dioxides.", "r²SCAN can choose the wrong magnetic order, or give one to a crystal that really has none."], "caution": "Some of these results are doubtful; see the notes after them.", "values": {"electron_mass_mₑ": 1.1, "electron_masses_by_direction_mₑ": {"along a": 0.38, "along b": 15, "along c": 27}, "electron_density_of_states_mass_mₑ": 3.5, "effective_density_of_conduction_states_at_300_K_per_cm3": 1.6e+20, "distance_to_the_next_conduction_band_of_its_spin_eV": 1.16, "hole_mass_mₑ": 1.4, "hole_masses_by_direction_mₑ": {"along a": 0.53, "along c": 3.4, "along b": 36}, "hole_density_of_states_mass_mₑ": 3.4, "effective_density_of_valence_states_at_300_K_per_cm3": 1.5e+20, "distance_to_the_next_valence_band_of_its_spin_eV": 0.14}, "structure": {"cell": {"a": 6.991, "b": 7.239, "c": 7.031}, "sites": [["Y", "4k", 0, 0, 0.251], ["Bi", "2b", 0.5, 0, 0], ["Np", "2c", 0.5, 0, 0.5], ["O", "4g", 0.1937, 0, 0], ["O", "4h", 0.2096, 0, 0.5], ["O", "8n", 0, 0.3142, 0.269]], "relaxed_in": "r²SCAN", "starting_structure": "a calculated one from the Alexandria database"}, "ground_state": {"method": "r²SCAN", "program": "dft", "energy_above_hull_meV_per_atom": 81, "magnetic_order": "antiferromagnetic"}, "notes_on_the_results": {"notes": ["The gap of these bands, 0.47 eV, is well under HSE06's, 1.24, so their edges may be other states than the real ones, or have other shapes.", "The magnetic cell is twice as large as the crystal's primitive cell. That folds the bands, so the next band can be the same one, brought from another wavevector."]}, "run_times": {"this_property": ["r²SCAN single point with band energies, 6 runs (24 atoms, 108 k-points, spin-polarised): from 76 s (bands at 48 k-points) to 4.3 min (bands at 320 k-points) on 16 vCPUs (Intel Xeon), summing to 18 min.", "BoltzTraP2, band interpolation and Boltzmann transport (24 atoms, 6 bands, 689 irreducible k-points): 21 s on 4 vCPUs (AMD EPYC).", "Together these used 4.8 vCPU-hours."]}}